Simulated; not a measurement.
{"formula": "HgGa4As4Se", "space_group": "R3m", "property": "Seebeck coefficient against doping and temperature", "of": {"carriers": "electrons"}, "method": {"name": "Boltzmann equation at a constant relaxation time, on r²SCAN's bands with spin–orbit coupling and without rVV10", "program": "The DFT code and BoltzTraP2 26.3.1", "known_error": "In our tests on 18 doped crystals with gaps under 1 eV in r²SCAN, it missed 76 measured coefficients by 24 μV/K in the median, and nine in ten by under 100. Our checks add no k-points between the lines that a note describes, so a value can occasionally be off by several times what they show, above all where many bands cross near an edge, as in a supercell."}, "notes": ["Each mass is that of one parabolic band with as many electrons and the same conductivity or Seebeck coefficient. Those are of the electrons alone, and count the undoped crystal's own among them.", "The values without an axis are for grains of all orientations side by side.", "While one sign of carrier conducts, the coefficient depends on how the relaxation time changes with energy, and not on its length. The second set of values has scattering in proportion to the density of states, which in doped crystals missed measurements by more, nearly always falling short, and sometimes had the wrong sign.", "Doping only moves the Fermi level in the static crystal's bands, which is crude at 10²¹ per cm³. Phonon drag and polarons are left out, and whether the crystal can be so doped or so heated isn't calculated.", "The remaining notes are on the crystal's structure and ground state.", "Without spin–orbit coupling, a narrow gap in r²SCAN+rVV10 of a compound of Sb, Te, Hg or Tl can be too wide as well as too narrow.", "With spin–orbit coupling a gap in r²SCAN+rVV10 is usually too narrow, so it needn't be nearer the real one than the gap without."], "caution": "Some of these results are doubtful; see the notes after them.", "structure": {"cell": {"a": 4.026, "c": 50.365}, "sites": [["Hg", "3a", 0, 0, 0], ["Ga", "3a", 0, 0, 0.1949], ["Ga", "3a", 0, 0, 0.3992], ["Ga", "3a", 0, 0, 0.5925], ["Ga", "3a", 0, 0, 0.7971], ["As", "3a", 0, 0, 0.0503], ["As", "3a", 0, 0, 0.2436], ["As", "3a", 0, 0, 0.4479], ["As", "3a", 0, 0, 0.8457], ["Se", "3a", 0, 0, 0.6402]], "relaxed_in": "r²SCAN+rVV10", "starting_structure": "a calculated one, made by putting other elements into a structure from the Materials Project or the Crystallography Open Database and relaxing it with the learned potential PET-OMat"}, "values": {"net_doping_per_cm3": [1e+18, 1e+19, 1e+20, 1e+21], "seebeck_coefficient_microvolt_per_K": {"300 K": [-124, -39, null, null], "600 K": [-207, -79, null, null], "900 K": [-243, -126, null, null]}, "seebeck_coefficient_with_scattering_by_density_of_states_microvolt_per_K": {"300 K": [-74, -7, null, null], "600 K": [-141, -21, null, null], "900 K": [-178, -42, null, null]}, "seebeck_coefficient_by_axis_microvolt_per_K": {"a": {"300 K": [-123, -38, null, null], "600 K": [-205, -78, null, null], "900 K": [-237, -125, null, null]}, "c": {"300 K": [-127, -41, null, null], "600 K": [-211, -83, null, null], "900 K": [-258, -129, null, null]}}, "conductivity_over_relaxation_time_1e18_per_ohm_m_s": {"300 K": [0.5, 3.3, null, null], "600 K": [0.44, 3.2, null, null], "900 K": [0.45, 2.9, null, null]}, "conductivity_over_relaxation_time_by_axis_1e18_per_ohm_m_s": {"a": {"300 K": [0.52, 3.4, null, null], "600 K": [0.45, 3.2, null, null], "900 K": [0.46, 2.9, null, null]}, "c": {"300 K": [0.47, 3.3, null, null], "600 K": [0.42, 3.2, null, null], "900 K": [0.43, 2.9, null, null]}}, "undoped_seebeck_coefficient_microvolt_per_K": {"300 K": -628, "600 K": -349, "900 K": -245}, "undoped_seebeck_coefficient_with_scattering_by_density_of_states_microvolt_per_K": {"300 K": -796, "600 K": -384, "900 K": -246}, "undoped_seebeck_coefficient_by_axis_microvolt_per_K": {"a": {"300 K": -561, "600 K": -316, "900 K": -219}, "c": {"300 K": -803, "600 K": -428, "900 K": -306}}, "undoped_conductivity_over_relaxation_time_1e18_per_ohm_m_s": {"300 K": 7.9e-05, "600 K": 0.025, "900 K": 0.21}, "undoped_conductivity_over_relaxation_time_by_axis_1e18_per_ohm_m_s": {"a": {"300 K": 8.5e-05, "600 K": 0.026, "900 K": 0.22}, "c": {"300 K": 6.6e-05, "600 K": 0.022, "900 K": 0.19}}, "undoped_carriers_of_each_sign_per_cm3": {"300 K": 120000000000000.0, "600 K": 4.8e+16, "900 K": 5e+17}, "fermi_level_above_the_conduction_band_bottom_eV": {"300 K": [0.07, 0.27, null, null], "600 K": [0.03, 0.26, null, null], "900 K": [-0.02, 0.22, null, null]}, "conductivity_mass_in_electron_masses": {"300 K": [0.056, 0.084, null, null], "600 K": [0.064, 0.089, null, null], "900 K": [0.075, 0.096, null, null]}, "seebeck_mass_in_electron_masses": {"300 K": [0.047, 0.061, null, null], "600 K": [0.051, 0.064, null, null], "900 K": [0.058, 0.075, null, null]}, "highest_power_factor_over_relaxation_time_1e10_W_per_m_K2_s": {"300 K": 0.78, "600 K": 2.9, "900 K": 12}, "doping_at_that_power_factor_per_cm3": {"300 K": 8e+17, "600 K": 4e+19, "900 K": 5e+19}, "seebeck_coefficient_at_that_power_factor_microvolt_per_K": {"300 K": -138, "600 K": -59, "900 K": -111}, "with_a_coefficient_of_at_least_100_microvolt_per_K": {"highest_power_factor_over_relaxation_time_1e10_W_per_m_K2_s": {"600 K": 2.2}, "doping_at_that_power_factor_per_cm3": {"600 K": 3e+18}, "seebeck_coefficient_at_that_power_factor_microvolt_per_K": {"600 K": -132}}, "gap_of_these_bands_eV": 0.47}, "ground_state": {"method": "r²SCAN+rVV10", "program": "dft", "energy_above_hull_meV_per_atom": 17, "magnetic_order": "none"}, "notes_on_the_results": {"notes": ["The undoped crystal's own electrons and holes change the coefficient by 10 μV/K or more up to 10¹⁸ per cm³ at 900 K, and the second set's often at heavier doping and lower temperature too. Those values hang on the gap, and on giving electrons and holes the same relaxation time. r²SCAN usually makes a gap too narrow. HSE06 gives these bands a gap of 0.90 eV.", "The bands have a gap of 0.47 eV, against a gap of 0.58 eV without spin–orbit coupling.", "The sums count the calculated bands' states within 1.2 eV of the band edges, with BoltzTraP2's limit on the Fermi function's argument (fd._FD_XMAX) set to 60. For the second set, our script finds the mean squared velocity at each energy in bins of 0.005 meV, on up to eight randomly shifted k-meshes.", "BoltzTraP2 interpolated the bands from 555 k-points that symmetry leaves distinct, and misses further points near the edges by about 1 meV. The crystal's lattice planes lie up to 16.8 Å apart, so each k-point near a band edge was put on a line of 16 across the zone, at right angles to those planes. As a check, the sums were repeated with lines of half as many, and with a Fourier series that is smoother from one line to the next, each time with other random shifts. That changes the given tables of Seebeck coefficients and conductivities by 1% or less, with a coefficient's size taken as at least 86 μV/K and at most 500.", "The undoped values hang on the gap, and the coefficient above all on the assumption that electrons and holes have the same relaxation time. At 300 and 600 K they hold only for a perfect crystal, since a real one's defects can outnumber so few carriers.", "A null Seebeck coefficient at one doping is where the Fermi level would lie over 0.5 eV beyond the gap, which wasn't calculated.", "The highest power factor is sought among the dopings of 10¹⁷ to 10²¹ per cm³ that give the coefficient the carriers' own sign, and leave the Fermi level within 0.5 eV of the gap. At 600 and 900 K it is still rising at one of those limits. At 600 K its coefficient is under 100 μV/K in size, so the carriers' own conduction of heat would leave a poor thermoelectric."]}, "run_times": {"this_property": ["r²SCAN single point, 2 runs (10 atoms): 11 s (49 k-points) and 15 s (196 k-points) on 4 vCPUs (AMD EPYC).", "r²SCAN single point with band energies (10 atoms, 121 k-points, bands at 88 k-points): 20 s on 16 vCPUs (AMD EPYC).", "r²SCAN single point with band energies (10 atoms, 121 k-points, bands at 3 k-points): 15 s on 4 vCPUs (AMD EPYC).", "r²SCAN+SOC single point with band energies, 6 runs (10 atoms, 100 k-points): from 20 s (bands at 12 k-points) to 5.0 min (bands at 236 k-points) on 16 vCPUs, summing to 11 min.", "BoltzTraP2, band interpolation and Boltzmann transport, 3 runs (10 atoms, 24 bands): from 42 s to 51 s (both of those: 555 irreducible k-points) on 4 vCPUs (Intel Xeon), summing to 2.4 min.", "Together these used 3.3 vCPU-hours."]}}